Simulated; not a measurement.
{"formula": "Sn3GeS4", "space_group": "Pm", "property": "refractive index and optical absorption", "method": {"name": "r²SCAN+rVV10 by independent particles, moved to HSE06's gap, without excitons, local fields, phonons or spin–orbit coupling", "program": "dft", "known_error": "In our tests on 54 crystals with direct gaps over 1.2 eV, it missed the refractive index measured below the gap by 3% on average, while Abbe numbers were about a quarter too high, and absorption near the edge was often only half the measured."}, "notes": ["Local fields would lower the index and the absorption most for light polarised perpendicular to its layers. In our tests on four layered semiconductors, that index less the one within the layers was 0.2 to 0.6 too high, so a large birefringence may be half the real one, and a small one many times too small or of the wrong sign.", "The onsets share the error of HSE06's gap. In our tests on 150 semiconductors to which it gave 1 to 4 eV, HSE06 missed the measured gap by 0.3 eV on average, and was up to about 1 eV too narrow in ionic ones.", "Coordinates of k are in the reciprocal axes of the conventional cell."], "caution": "Some of these results are doubtful; see the notes after them.", "values": {"refractive_index_at_long_wavelengths": 3.43, "electronic_permittivity": 11.8, "refractive_index_at_589_nm": 4.35, "refractive_index_at_589_nm_by_polarisation": {"nearly perpendicular to the bc plane": 4.15, "along b": 4.43, "at 4° from c": 4.46}, "birefringence_at_long_wavelengths": 0.189, "birefringence_at_589_nm": 0.307, "abbe_number": null, "onset_of_direct_absorption_at_1_per_μm_eV": 1.68, "onset_above_band_gap_eV": 0.55, "onset_of_direct_absorption_at_10_per_μm_eV": 2.16, "direct_absorption_at_589_nm_per_μm": 8.1, "efficiency_of_an_ideal_solar_cell_0.5_μm_thick_by_direct_absorption_percent": 17.6}, "structure": {"cell": {"a": 4.446, "b": 3.87, "c": 11.003, "beta": 90.12}, "sites": [["Sn", "1a", 0, 0, 0], ["Sn", "1a", 0.2444, 0, 0.4868], ["Sn", "1b", 0.4963, 0.5, 0.7304], ["Ge", "1b", 0.7311, 0.5, 0.2333], ["S", "1a", 0.3857, 0, 0.2534], ["S", "1a", 0.8876, 0, 0.7606], ["S", "1b", 0.3904, 0.5, 0.9632], ["S", "1b", 0.8531, 0.5, 0.4478]], "relaxed_in": "r²SCAN+rVV10", "starting_structure": "a calculated one from the Open Quantum Materials Database"}, "ground_state": {"method": "r²SCAN+rVV10", "program": "dft", "energy_above_hull_meV_per_atom": 15, "magnetic_order": "none"}, "notes_on_the_results": {"notes": ["Every transition is moved up by 0.30 eV, which makes the least direct gap 1.64 eV, as in HSE06. The band gap in HSE06 is 1.13 eV, and without phonons nothing is absorbed between the two.", "The transition across r²SCAN+rVV10's least direct gap, at the zone-boundary point k = (0.5, 0, −0.5), is weak: its Kane energy 2|p|²/m is 0.70 eV, as a mean over polarisations. The first transition at that point whose mean Kane energy is 1 eV or more lies 0.39 eV higher.", "Some polarisation reaches 1 per μm at 1.64 eV, and at 1.73 eV all of them do, a spread of 0.09 eV. The first polarisation lies along c and the last along b, 90° apart.", "Up to 9 eV, the mean ε₂, smoothed, has peaks of 16 at 3.1 eV and 17 at 4.5 eV.", "Light of 589 nm lies above the direct gap, so the index there is the real part of a complex one, which we haven't tested and which can change fast with the wavelength. The mean index rises by 0.4296 from 656 to 486 nm, for an Abbe number of 7.8, which doesn't count, since the crystal absorbs at or near those wavelengths.", "Sunlight (AM1.5G) offers 43.3 mA/cm² above the band gap of 1.13 eV, of which a film 500 nm thick on a mirror, with no reflection at its front, absorbs 23.2 by direct transitions. With only the radiative loss of a perfect absorber with that gap, a film's efficiency would be 17.6%. With so indirect a gap a real film also absorbs with a phonon's help, as silicon does, and could be far more efficient.", "The remaining notes are on the crystal's structure and ground state.", "At its size, the gap in r²SCAN+rVV10 is typically 20 to 40% too narrow, by our tests, and can be under half the real one."]}, "run_times": {"this_property": ["HSE06 single point with band energies (8 atoms, 96 k-points, bands at 6 k-points): 32 s on 16 vCPUs (AMD EPYC).", "r²SCAN+rVV10 single point with independent-particle optics, 2 runs (8 atoms, 100 k-points): 29 s (1 k-point for the optics, 13 empty bands) and 4.9 min (36 empty bands) on 4 vCPUs (AMD EPYC).", "Together these used 30 vCPU-minutes."]}}